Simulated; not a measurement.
{"formula": "Na3PaGe2Te6", "space_group": "C2/m", "property": "Bader charges", "method": {"name": "r²SCAN+rVV10, with Bader's analysis of the density", "program": "our DFT code", "known_error": "In our tests on over 100 crystals, our DFT code's and VASP's mean charges of an element differed by 0.01 e in the median, and by about 0.3 e at most, in perchlorates, where our DFT code's match a calculation with all the electrons."}, "notes": ["A Bader charge is not an oxidation state: in a salt it's usually smaller, and in an alloy it also counts how the atoms share the space.", "Our own script averages the atoms' charges, and gives any maximum of the density on a bond between two like atoms of a non-metal or metalloid to those atoms.", "The values leave out spin–orbit coupling.", "The remaining notes are on the crystal's structure and ground state.", "Few compounds of Pa have been made, so a missing competing phase is likelier than usual.", "Without spin–orbit coupling, a narrow gap in r²SCAN+rVV10 of a compound of Sb, Te, Hg or Tl can be too wide as well as too narrow.", "With spin–orbit coupling a gap in r²SCAN+rVV10 is usually too narrow, so it needn't be nearer the real one than the gap without."], "structure": {"cell": {"a": 7.56, "b": 13.095, "c": 7.688, "beta": 109.1}, "sites": [["Na", "2a", 0, 0, 0], ["Na", "4g", 0, 0.3317, 0], ["Pa", "2d", 0, 0.5, 0.5], ["Ge", "4h", 0, 0.1663, 0.5], ["Te", "4i", 0.2417, 0, 0.7252], ["Te", "8j", 0.2416, 0.3333, 0.7251]], "relaxed_in": "r²SCAN+rVV10", "starting_structure": "a calculated one from the Alexandria database"}, "values": {"mean_charges_e": {"Na": 0.85, "Pa": 1.9, "Ge": 0.54, "Te": -0.92}, "mean_basin_volumes_Å3": {"Na": 10.2, "Pa": 22.3, "Ge": 20.1, "Te": 44.4}}, "ground_state": {"method": "r²SCAN+rVV10", "program": "our DFT code", "energy_above_hull_meV_per_atom": 17, "magnetic_order": "none"}, "run_times": {"this_property": ["Our DFT code, r²SCAN+rVV10 single point with Bader charges (12 atoms, 5×5×5 k-mesh): 12 s on 16 vCPUs (AMD EPYC)."]}}